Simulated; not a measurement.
{"formula": "Sc4TaRh5", "space_group": "P4/mmm", "property": "vacancy", "of": {"defect": "Sc vacancy", "site": ["Sc", "2g", 0, 0, 0.2014], "charge": 0}, "method": {"name": "r²SCAN supercell, relaxed in a fixed cell", "program": "dft", "known_error": "In 25 pure metals the vacancy's energy was 0.3 eV from the measured one on average and up to 1.1 eV off; no alloy or metallic compound was checked, and of magnetic compounds only two oxides, whose O vacancies were 0.3 and 0.9 eV too high."}, "notes": ["It is in a supercell of 90 atoms that repeats every 9.5 Å.", "In the compound the chemical potential of Sc is at most its element's, and wherever it is lower, the vacancy costs less by as much.", "An element's sites are numbered in the order in which the structure lists them.", "The values leave out spin–orbit coupling."], "values": {"formation_energy_with_its_atom_put_in_its_element_eV": 2.69, "the_same_with_no_atom_moved_eV": 3.11, "element_as": "hcp Sc (space group P6_3/mmc, ferromagnetic in r²SCAN, unlike the real metal; the moments lower that metal by about 40 meV per Sc atom)", "change_of_net_moment_muB": 0.0}, "structure": {"cell": {"a": 3.169, "c": 16.405}, "sites": [["Sc", "2g", 0, 0, 0.2014], ["Sc", "2g", 0, 0, 0.4004], ["Ta", "1a", 0, 0, 0], ["Rh", "1d", 0.5, 0.5, 0.5], ["Rh", "2h", 0.5, 0.5, 0.0942], ["Rh", "2h", 0.5, 0.5, 0.2991]], "relaxed_in": "r²SCAN", "starting_structure": "a calculated one from the Alexandria database"}, "ground_state": {"method": "r²SCAN", "program": "dft", "energy_above_hull_meV_per_atom": 49, "magnetic_order": "none"}, "notes_on_the_results": {"notes": ["Of the sites that DFT relaxed, the cheapest is Sc1.", "Relaxing moves the nearest atoms: 8 Rh by 0.06 Å outwards on average; 5 Sc by 0.14 Å inwards on average; 1 Ta by 0.10 Å inwards.", "A learned potential (PET-OMat) gave DFT its first guesses. It finds the crystal itself ready to distort, which may be its own error, so it didn't look for other minima, and one may be lower. Also relaxed: Sc2, 0.55 eV higher (its largest move is Sc's 0.14 Å). That comparison is only on the relaxation's coarser k-points."]}, "run_times": {"this_property": ["The learned potential PET-OMat, relaxations of a supercell with a vacancy (89 atoms, 2 defect positions): 44 s on 16 vCPUs (AMD EPYC).", "r²SCAN relaxation in a fixed cell, 3 runs (18 k-points): from 52 s (89 atoms, 4 steps) to 5.0 min (89 atoms, 9 steps) on 16 vCPUs, summing to 7.3 min.", "r²SCAN single point, 8 runs: from 86 s (89 atoms, 18 k-points) to 5.3 min (89 atoms, 18 k-points, spin-polarised) on 16 vCPUs, summing to 24 min.", "r²SCAN single point, 2 runs (10 atoms): 16 s (162 k-points) and 43 s (900 k-points) on 4 vCPUs (Intel Xeon).", "Together these used 8.6 vCPU-hours.", "Its runs, timed or not, include those on the perfect crystal, but not any shared ones behind its element's energy."]}}